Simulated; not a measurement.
{"formula": "C12H8CuIN4", "space_group": "P-1", "property": "refractive index and optical absorption", "method": {"name": "r²SCAN+rVV10 by independent particles, moved to HSE06's gap, without excitons, local fields, phonons or spin–orbit coupling", "program": "dft", "known_error": "In our tests on three crystals of molecules or rare-gas atoms the refractive index was 6 to 9% too high, partly because their relaxed cells are denser than the measured ones."}, "notes": ["Local fields, which are strong in a molecule or a molecular ion, would lower the index most along its bonds, and can halve the birefringence. If p, d or f levels of I form a band edge, spin–orbit coupling mixes them, which can brighten a weak or forbidden transition, though not one that parity forbids, and can shrink the spread between polarisations.", "The onsets rest on HSE06's gap, which is too narrow in such crystals, and leave out excitons, which lower a real edge and so take back much of that error, or reverse it. In our two tests, that gap lay 0.3 and 0.4 eV above the measured edge of absorption.", "Coordinates of k are in the reciprocal axes of the conventional cell.", "The remaining notes are on the crystal's structure and ground state.", "r²SCAN binds monovalent Cu in halides too weakly against divalent Cu and the metal, by 0.3 to 0.5 eV for each Cu atom in our tests against measurement. So it makes the real CuCl, CuBr and CuI unstable, and halides with less Cu too stable.", "r²SCAN+rVV10 puts Cu's and Ag's filled d levels too high, so such a compound's gap is typically 0.6 to 1.1 eV too narrow, and can close."], "caution": "Some of these results are doubtful; see the notes after them.", "structure": {"cell": {"a": 8.064, "b": 8.879, "c": 9.26, "alpha": 91.53, "beta": 94.27, "gamma": 111.22}, "sites": [["Cu", "2i", 0.0786, 0.0568, 0.3875], ["C", "2i", 0.053, 0.7343, 0.9542], ["C", "2i", 0.0855, 0.1459, 0.8821], ["C", "2i", 0.0979, 0.2418, 1.0059], ["C", "2i", 0.1833, 0.4096, 0.3702], ["C", "2i", 0.2129, 0.901, 0.1674], ["C", "2i", 0.2122, 0.8095, 0.0423], ["C", "2i", 0.2868, 0.5657, 0.3393], ["C", "2i", 0.2927, 0.499, 0.7099], ["C", "2i", 0.3735, 0.7939, 0.0062], ["C", "2i", 0.4145, 0.3195, 0.3471], ["C", "2i", 0.4623, 0.5997, 0.31], ["C", "2i", 0.473, 0.5266, 0.6858], ["N", "2i", 0.0662, 0.923, 0.2051], ["N", "2i", 0.1448, 0.4744, 0.7274], ["N", "2i", 0.2445, 0.2873, 0.3731], ["N", "2i", 0.4944, 0.2184, 0.0221], ["H", "2i", 0.0459, 0.3791, 0.3942], ["H", "2i", 0.0512, 0.6602, 0.8589], ["H", "2i", 0.2006, 0.1224, 0.8496], ["H", "2i", 0.2258, 0.2954, 0.0687], ["H", "2i", 0.2294, 0.6585, 0.3415], ["H", "2i", 0.3343, 0.9563, 0.239], ["H", "2i", 0.4638, 0.221, 0.3543], ["H", "2i", 0.4512, 0.2791, 0.7117], ["I", "2i", 0.2424, 0.9388, 0.5875]], "relaxed_in": "r²SCAN+rVV10", "starting_structure": "a measured one from the Crystallography Open Database"}, "values": {"refractive_index_at_long_wavelengths": 1.9, "electronic_permittivity": 3.6, "refractive_index_at_589_nm": 2.0, "refractive_index_at_589_nm_by_polarisation": {"at 27° from c": 1.83, "at 32° from b": 1.97, "at 14° from a": 2.19}, "birefringence_at_long_wavelengths": 0.346, "birefringence_at_589_nm": 0.36, "abbe_number": null, "onset_of_direct_absorption_at_1_per_μm_eV": 2.44, "onset_above_band_gap_eV": 0.1, "onset_of_direct_absorption_at_10_per_μm_eV": 3.15, "direct_absorption_at_589_nm_per_μm": 0, "efficiency_of_an_ideal_solar_cell_0.5_μm_thick_by_direct_absorption_percent": 12.5}, "ground_state": {"method": "r²SCAN+rVV10", "program": "dft", "energy_above_hull_meV_per_atom": 280, "magnetic_order": "none"}, "notes_on_the_results": {"notes": ["Every transition is moved up by 1.05 eV, which makes the least direct gap 2.39 eV, as in HSE06. The band gap in HSE06 is 2.33 eV, and without phonons nothing is absorbed between the two.", "The transition across r²SCAN+rVV10's least direct gap, at the zone-boundary point k = (0, 0, 0.5), is weak: its Kane energy 2|p|²/m is 0.02 eV, as a mean over polarisations. The first transition at that point whose mean Kane energy is 1 eV or more lies 2.93 eV higher.", "Some polarisation reaches 1 per μm at 2.39 eV, and at 2.94 eV all of them do, a spread of 0.55 eV. The first polarisation lies at 46° from a and the last at 29° from a, 75° apart.", "Up to 9 eV, the mean ε₂, smoothed by 0.1 eV, has 5 peaks, of which the lowest in energy and the most prominent are 1.3 at 3.5 eV, 5.6 at 5.4 eV, 3.7 at 6.1 eV and 3.2 at 6.8 eV.", "The mean index rises by 0.1223 from 656 to 486 nm, for an Abbe number of 8.2, which doesn't count, since the crystal absorbs at or near those wavelengths.", "Sunlight (AM1.5G) offers 8.4 mA/cm² above the band gap of 2.33 eV, of which a film 500 nm thick on a mirror, with no reflection at its front, absorbs 6.7 by direct transitions. With only the radiative loss of a perfect absorber with that gap, a film's efficiency would be 12.5%.", "Spin–orbit coupling, which is left out, narrows the least direct gap by 0.05 eV, and may move the onsets by as much.", "The remaining notes are on the crystal's structure and ground state.", "Its volume ends 7% smaller than in the measured structure from which it began. The calculation leaves out thermal and zero-point expansion."]}, "run_times": {"this_property": ["HSE06 single point with band energies (52 atoms, 18 k-points, bands at 7 k-points): 26 s on 32 vCPUs (AMD EPYC).", "r²SCAN+rVV10 single point with independent-particle optics (52 atoms, 36 k-points, 251 bands, k·p interpolation between the k-points): 42 s on 16 vCPUs (AMD EPYC).", "r²SCAN+rVV10 single point with independent-particle optics (52 atoms, 36 k-points, 1 k-point for the optics, 64 empty bands): 66 s on 16 vCPUs (Intel Xeon).", "Together these used 43 vCPU-minutes."]}}